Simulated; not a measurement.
{"formula": "NpPt6B2", "space_group": "P6/mmm", "property": "electric field gradients and quadrupole couplings", "method": {"name": "r²SCAN", "program": "dft", "known_error": "These runs use the DFT code's usual PAW data, as the ground state did."}, "notes": ["The gradients are for atoms at rest. Vzz is the tensor's principal value of largest size. A coupling is the size of eQVzz/h, for the isotope's tabulated quadrupole moment Q (Stone, IAEA, INDC(NDS)-0833, 2021).", "Spin–orbit coupling is left out, which can move the gradients at and beside Np and Pt. In our tests it moved some heavy elements' by next to nothing, and Bi's in Bi₂Se₃ by over half.", "We haven't compared a gradient at Pt with measurement, so the known error doesn't cover it.", "The gradients are those of the magnetic state, whose order, uneven filling of the orbitals or slight distortion can give a site a gradient or an asymmetry that the structure's symmetry forbids. Where it makes a site's atoms differ, the largest is given. An NQR line leaves out the hyperfine field of that order, which would split it.", "The remaining notes are on the crystal's structure and ground state.", "A partly filled 5f shell has several states in r²SCAN, and a calculation can end in one that is up to 0.1 eV per atom above the lowest, with another gap and another ranking of the magnetic orders. In our tests, r²SCAN's volumes for metals with moments on uranium, plutonium or americium ran from 6% too small to 15% too large.", "The ground state's moments on neptunium are the spins alone, without the orbital moments that spin–orbit coupling brings. The real moments on neptunium, and their order, may be quite different, and in many such metals they vanish.", "DFT can miss strong correlation in the 5f bands of neptunium, so the real states at the Fermi level may be quite different.", "r²SCAN can give a metal moments that are too large, or that the real one lacks, and can choose the wrong order."], "caution": "Some of these results are doubtful; see the notes after them.", "structure": {"cell": {"a": 5.581, "c": 5.544}, "sites": [["Np", "1a", 0, 0, 0], ["Pt", "6i", 0.5, 0, 0.2469], ["B", "2d", "1/3", "2/3", 0.5]], "relaxed_in": "r²SCAN", "starting_structure": "a guess, made by putting other elements into another crystal's structure, and relaxing or resizing it with learned potentials"}, "values": {"sites": {"Np": {"Vzz_1e21_V_per_m2": null}, "Pt": {"Vzz_1e21_V_per_m2": 17.4, "asymmetry": 0.09, "Vzz_axis": "at right angles to c"}, "B": {"Vzz_1e21_V_per_m2": -0.12, "asymmetry": 0.0, "isotope": "11B", "quadrupole_coupling_size_MHz": 0.114, "highest_NQR_line_MHz": 0.057}}}, "ground_state": {"method": "r²SCAN", "program": "dft", "energy_above_hull_meV_per_atom": 0, "magnetic_order": "antiferromagnetic"}, "notes_on_the_results": {"notes": ["In 10²¹ V/m², Vzz comes out as +50.0 (asymmetry 0.00) at Np. That isn't given as a value, since the f shell may be partly filled, and this calculation can't be relied on for which of its orbitals are filled.", "Among the atoms of Pt, Vzz lies along 3 different directions.", "By Löwdin's projections in the DFT code, Pt's d orbitals hold 8.88 electrons, and dxy + dx²−y² − (dxz + dyz)/2 − dz² is −0.20, with z along the axis of Vzz. These counts move charge from anions to cations, so they compare only between sites with like neighbours, and to about 0.03 electron. A positive imbalance makes Vzz more positive, but uneven p orbitals, which aren't counted, often outweigh it.", "The gradient at Pt is what is left of large parts that cancel.", "At B, a coarser mesh of k-points may change the gradient by up to a quarter, or by 0.04 × 10²¹ V/m² where it is small."]}, "run_times": {"this_property": ["r²SCAN single point with electric field gradients, 3 runs (18 atoms, 864 k-points, spin-polarised): 51 s to 3.0 min each on 16 vCPUs (Intel Xeon), summing to 4.8 min.", "r²SCAN search for the lowest filling of the orbitals with electric field gradients (18 atoms, 864 k-points, spin-polarised): 8.9 min on 16 vCPUs (Intel Xeon).", "r²SCAN single point with electric field gradients on a coarser k-mesh as a check, 3 runs (18 atoms, 405 k-points, spin-polarised): 89 s to 2.8 min each on 4 vCPUs (Intel Xeon), summing to 6.0 min.", "r²SCAN search for the lowest filling of the orbitals with electric field gradients on a coarser k-mesh as a check (18 atoms, 405 k-points, spin-polarised): 9.2 min on 4 vCPUs (Intel Xeon).", "r²SCAN single point (18 atoms, 405 k-points, spin-polarised): 75 s on 16 vCPUs (AMD EPYC).", "Together these used 5.0 vCPU-hours."]}}